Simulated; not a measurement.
{"material": "amorphous HfAl₂O₅", "nominal_atomic_percent": {"Al": 25.0, "Hf": 12.5, "O": 62.5}, "how_its_cells_were_made": "The learned potential PET-MAD-S 1.6 cooled 6 melts of about 96 atoms (starting temperature 4200 to 4500 K) at 92 to 98 K/ps, with its pressure corrected to DFT's, to 45% of their starting temperature, and then to 300 K in a few ps. VASP, in r²SCAN+rVV10 without spin, then relaxed each glass's atoms and volume at 0 K. Springs kept the hot anions from pairing. So fast a quench leaves more disorder than a real glass has, and the composition may really crystallise or unmix.", "cell": "Number 1 of 6. One cell's values scatter about the glass's.", "atoms_in_the_cell": {"Al": 24, "Hf": 12, "O": 60}, "structure": {"method": "A learned potential's quench, last relaxed in r²SCAN+rVV10 by our DFT code.", "cubic_cell_side_angstrom": 10.269, "positions_angstrom": {"Al": [[9.27, 8.32, 6.46], [8.15, 0.46, 8.28], [10.17, 3.98, 0.57], [7.3, 3.92, 2.49], [3.92, 7.99, 8.92], [5.38, 8.9, 2.5], [6.17, 1.51, 3.28], [9.71, 5.89, 8.53], [4.01, 4.45, 8.87], [8.47, 8.43, 3.41], [9.0, 2.88, 7.34], [2.19, 6.52, 7.01], [3.21, 0.5, 4.3], [8.33, 1.6, 4.9], [1.65, 3.76, 7.25], [4.1, 3.28, 1.66], [9.75, 9.57, 0.85], [5.42, 6.05, 7.01], [0.69, 0.33, 3.15], [0.48, 6.49, 4.05], [6.11, 2.9, 7.97], [5.98, 6.28, 4.45], [0.53, 0.95, 6.15], [2.19, 7.69, 1.25]], "Hf": [[3.24, 7.77, 4.08], [0.89, 9.11, 8.57], [1.63, 1.85, 10.27], [7.13, 8.19, 9.33], [8.56, 6.28, 1.07], [8.53, 5.16, 5.48], [6.3, 9.09, 5.61], [1.46, 3.44, 3.54], [3.79, 0.93, 7.62], [4.88, 6.35, 1.22], [5.21, 0.58, 0.17], [4.19, 3.41, 5.08]], "O": [[3.66, 8.39, 2.04], [5.08, 1.99, 9.07], [5.23, 4.96, 5.48], [7.68, 2.27, 8.39], [7.05, 6.51, 6.08], [3.53, 1.79, 0.89], [4.54, 9.45, 4.13], [9.94, 7.57, 8.02], [5.07, 9.96, 6.89], [3.26, 7.0, 10.24], [1.08, 5.36, 7.71], [9.49, 9.64, 2.66], [4.07, 9.7, 9.36], [6.9, 10.27, 9.54], [9.33, 6.95, 2.91], [4.66, 6.38, 3.18], [0.94, 8.52, 0.35], [10.24, 5.64, 10.26], [8.91, 1.03, 6.72], [8.92, 4.69, 7.49], [9.52, 10.16, 9.36], [0.46, 2.57, 6.93], [1.93, 0.62, 8.68], [5.77, 8.12, 0.74], [2.53, 0.91, 5.98], [9.73, 6.84, 5.52], [0.4, 9.51, 6.64], [6.68, 5.56, 1.38], [4.55, 1.73, 4.03], [5.7, 4.57, 8.22], [1.99, 6.73, 5.27], [6.66, 8.06, 3.49], [2.52, 8.06, 7.84], [5.92, 0.24, 2.05], [10.11, 1.29, 4.49], [4.95, 2.44, 6.67], [2.79, 3.19, 8.49], [3.65, 5.69, 7.59], [7.73, 9.01, 7.47], [0.7, 0.67, 1.3], [1.28, 3.47, 1.52], [7.76, 2.35, 3.32], [4.85, 7.42, 5.55], [5.48, 7.35, 8.38], [1.75, 6.83, 2.75], [8.15, 3.18, 5.75], [2.33, 3.77, 5.58], [8.41, 8.33, 0.76], [5.78, 2.99, 2.07], [4.14, 4.56, 0.39], [2.04, 1.57, 3.4], [8.38, 8.93, 5.07], [0.03, 4.73, 4.2], [0.07, 2.87, 9.55], [6.82, 0.6, 4.75], [1.93, 9.43, 3.91], [8.78, 4.21, 1.56], [8.03, 6.42, 9.33], [3.36, 3.96, 3.14], [7.25, 5.11, 3.85]]}}, "density": {"method": "The volume that VASP's r²SCAN+rVV10 gave after the learned potential's quench.", "known_error": "It was 4% from the measured density (root mean square) in 45 oxide glasses and dense films.", "g_per_cm3": 5.75}, "thermal_conductivity": {"method": "Calculated by the harmonic theory of Allen and Feldman, in r²SCAN+rVV10 without spin, by our plane-wave PAW DFT code. That relaxed the cell's atoms again at its volume, to 0.003 eV/Å, and found its force constants by perturbation theory, at 500 eV and Γ. They were interpolated to 4×4×4 wavevectors, with the long-ranged forces of the Born charges. A mode's diffusivity sums its couplings to the others by the heat flux, and we gave that sum's delta function a Gaussian's standard deviation of 1.5 meV, which is four spacings of the lower half of the modes. The modes have Bose–Einstein statistics, and the structure is frozen at every temperature. Anharmonicity, the long free paths of sound waves, any electrons' heat and a film's interfaces are left out.", "known_error": "It usually reads low, and it failed its check on films. For about 55 bulk oxide glasses at room temperature, it gave a median 0.8 of the measured value, and 0.65 to 1.1 for eight in ten. About a quarter of those were measured as diffusivities, which we multiplied by our own heat capacities. For 19 oxide and nitride films the median was 0.8 too, but that range was 0.5 to 1.6, and it predicted the changes between one laboratory's films no better than assuming none. In–Zn and In–Ga–Zn oxides read 0.45 to 0.75, and no oxide of Hf or Zr could be checked. Other temperatures are nearly unchecked, and the cold values can be much lower still, as Si₃N₄'s was at 100 K.", "at_300_k_w_per_m_k": 0.987, "along_x_y_and_z_at_300_k_w_per_m_k": [1.06, 0.911, 0.989], "by_temperature_w_per_m_k": {"100 K": 0.362, "150 K": 0.573, "200 K": 0.749, "250 K": 0.885, "300 K": 0.987, "400 K": 1.12, "500 K": 1.2, "600 K": 1.24}}, "dielectric_response": {"method": "Perturbation theory in r²SCAN+rVV10 by our DFT code, on a shifted 2×2×2 mesh, with the ions' part from the harmonic modes at Γ. One soft mode can dominate that part in a cell.", "known_error": "These weren't themselves checked against measurements. In 356 oxide cells both constants were a median 2% above those of a method in VASP, whose static constant erred by about 25% against measured oxides. That one was 1.6 to 1.8 times too high for five of nine films with much La or Zr, and only 0.4 to 0.6 of the four highest measured constants, those of Nb₂O₅, SrTa₂O₆, LaLuO₃ and a bismuth borate.", "electronic_dielectric_constant": 3.38, "static_dielectric_constant": 11.5, "mean_born_charges_e": {"Al": 2.91, "Hf": 4.59, "O": -2.08}}, "run_times": ["r²SCAN+rVV10 relaxation, perturbation theory with a field and Allen–Feldman sums in our DFT code (96 atoms): 394 s on 16 vCPUs (AMD EPYC)."]}